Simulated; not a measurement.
{"formula": "Ca3BrCl5", "space_group": "Cmmm", "property": "orbital make-up of the electronic states", "method": {"name": "r²SCAN+rVV10, with Löwdin's projections of the states", "program": "our DFT code", "known_error": "In our tests on 61 crystals, our DFT code and VASP agreed within 0.05 eV on a centre and 1 point on a share nine times in ten, but another choice of orbitals often changes a share by 10 to 60% of itself, and typically moves a centre by 0.1 eV, or by 0.3 for an early metal's d and 0.7 for a metal's p."}, "notes": ["Our DFT code projects the states on free atoms' orbitals, made orthogonal by Löwdin's method, and our own script averages over energy, so counts and shares are approximate.", "A shell's centre is the mean energy of the middle 80% of its filled states, over all its element's atoms, and its marks are the means around their 10% and 90% points. Its count includes its share of the bonds, so a formally empty shell has one too.", "Energies are from the valence-band top, and states are counted down to −17 eV. A shell may have gaps between its marks, so its centre is a mean and needn't be a level. Weight in a distant band can pull a mark far out, and the centre too.", "The shares of the highest filled and the lowest empty state are means over any states that are degenerate with them. Those within 0.3 eV can differ, since a flatter band nearby can outweigh that state.", "The rest of the states lies in shells that aren't named, such as most elements' outer s, or in no orbital, as between the atoms. Most metals' empty p shells aren't projected on, so their neighbours' counts and shares take in part of that weight.", "The empty d shell of Ca is projected on for the shares, and not for the counts.", "The d shell of Ca is wide enough to take in part of the neighbours' states, so its weight in the filled states can be too high.", "These states are calculated without spin–orbit coupling, which would split Br 4p.", "The remaining notes are on the crystal's structure and ground state.", "The gap of a halide in r²SCAN+rVV10 is typically 25 to 35% too narrow, by our tests."], "values": {"filled_shells": {"Br 4p": {"electrons_per_atom": 5.8, "centre_eV": -0.85, "lower_mark_eV": -2.0, "upper_mark_eV": -0.2}, "Cl 3p": {"electrons_per_atom": 5.8, "centre_eV": -1.59, "lower_mark_eV": -2.5, "upper_mark_eV": -0.8}}, "shares_within_0.3_eV_of_the_valence_band_top_percent": {"Br 4p": 75, "Cl 3p": 22, "Ca 3d": 2, "the rest": 1}, "shares_within_0.3_eV_of_the_conduction_band_bottom_percent": {"Ca 3d": 82, "Cl 3p": 2, "the rest": 16}, "shares_of_the_highest_filled_state_percent": {"Br 4p": 59, "Cl 3p": 40, "Ca 3d": 1}, "shares_of_the_lowest_empty_state_percent": {"Ca 3d": 81, "Cl 3p": 2, "the rest": 18}}, "structure": {"cell": {"a": 8.967, "b": 27.645, "c": 4.177}, "sites": [["Ca", "2a", 0, 0, 0], ["Ca", "2c", 0.5, 0, 0.5], ["Ca", "4i", 0, 0.336, 0], ["Ca", "4j", 0, 0.174, 0.5], ["Br", "4i", 0, 0.103, 0], ["Cl", "4h", 0.1973, 0, 0.5], ["Cl", "4i", 0, 0.2368, 0], ["Cl", "4i", 0, 0.4351, 0], ["Cl", "8q", 0.1963, 0.3322, 0.5]], "relaxed_in": "r²SCAN+rVV10", "starting_structure": "a calculated one from the Alexandria database"}, "ground_state": {"method": "r²SCAN+rVV10", "program": "our DFT code", "energy_above_hull_meV_per_atom": 16, "magnetic_order": "none"}, "run_times": {"this_property": ["Our DFT code, r²SCAN+rVV10 single point with density of states, 2 runs (18 atoms, 54 k-points, 637-point k-mesh for the density of states): 41 to 42 s each on 16 vCPUs (AMD EPYC).", "Of these, the runs added for the analysis of the shells (methods run: r²SCAN+rVV10) used 11 vCPU-minutes.", "Of these, the runs added for the analysis of the band edges (methods run: r²SCAN+rVV10) used 11 vCPU-minutes.", "A calculation may also rest on runs that weren't added for it."]}}